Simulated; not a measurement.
{"formula": "C20H14Cl2", "space_group": "P2_1/c", "property": "electric field gradients and quadrupole couplings", "method": {"name": "r²SCAN+rVV10", "program": "dft", "known_error": "In our tests on 74 crystals, 83 quadrupole couplings of various elements lay typically 10% from the measured ones, and within 25% four times in five, though small ones can be far off."}, "notes": ["The gradients are for atoms at rest. Vzz is the tensor's principal value of largest size. A coupling is the size of eQVzz/h, for the isotope's tabulated quadrupole moment Q (Stone, IAEA, INDC(NDS)-0833, 2021). A site's number counts its element's sites in the structure's order.", "Our tests had no ²H. Where water or a CH₃, NH₃ or NH₄ group turns, a measured coupling is an average, and can be far smaller.", "The remaining notes are on the crystal's structure and ground state.", "In a crystal of molecules, the gap in r²SCAN+rVV10 was typically 35 to 45% narrower than by G₀W₀ in our tests."], "values": {"sites": {"C1": {"Vzz_1e21_V_per_m2": 2.94, "asymmetry": 0.12}, "C2": {"Vzz_1e21_V_per_m2": 2.47, "asymmetry": 0.09}, "C3": {"Vzz_1e21_V_per_m2": 2.48, "asymmetry": 0.21}, "C4": {"Vzz_1e21_V_per_m2": 2.58, "asymmetry": 0.11}, "C5": {"Vzz_1e21_V_per_m2": 2.65, "asymmetry": 0.35}, "C6": {"Vzz_1e21_V_per_m2": 2.83, "asymmetry": 0.42}, "C7": {"Vzz_1e21_V_per_m2": 2.41, "asymmetry": 0.31}, "C8": {"Vzz_1e21_V_per_m2": 2.21, "asymmetry": 0.08}, "C9": {"Vzz_1e21_V_per_m2": -3.68, "asymmetry": 0.74}, "C10": {"Vzz_1e21_V_per_m2": 0.64, "asymmetry": 0.65}, "H1": {"Vzz_1e21_V_per_m2": 2.9, "asymmetry": 0.07, "isotope": "2H", "quadrupole_coupling_size_MHz": 0.201, "highest_NQR_line_MHz": 0.154}, "H2": {"Vzz_1e21_V_per_m2": 2.87, "asymmetry": 0.07, "isotope": "2H", "quadrupole_coupling_size_MHz": 0.199, "highest_NQR_line_MHz": 0.152}, "H3": {"Vzz_1e21_V_per_m2": 2.76, "asymmetry": 0.03, "isotope": "2H", "quadrupole_coupling_size_MHz": 0.191, "highest_NQR_line_MHz": 0.144}, "H4": {"Vzz_1e21_V_per_m2": 2.91, "asymmetry": 0.09, "isotope": "2H", "quadrupole_coupling_size_MHz": 0.201, "highest_NQR_line_MHz": 0.156}, "H5": {"Vzz_1e21_V_per_m2": 2.9, "asymmetry": 0.08, "isotope": "2H", "quadrupole_coupling_size_MHz": 0.2, "highest_NQR_line_MHz": 0.155}, "H6": {"Vzz_1e21_V_per_m2": 2.76, "asymmetry": 0.02, "isotope": "2H", "quadrupole_coupling_size_MHz": 0.191, "highest_NQR_line_MHz": 0.144}, "H7": {"Vzz_1e21_V_per_m2": 2.81, "asymmetry": 0.04, "isotope": "2H", "quadrupole_coupling_size_MHz": 0.194, "highest_NQR_line_MHz": 0.148}, "Cl": {"Vzz_1e21_V_per_m2": 34.3, "asymmetry": 0.1, "Vzz_axis": "towards a neighbouring C", "isotope": "35Cl", "quadrupole_coupling_size_MHz": 67.7, "highest_NQR_line_MHz": 33.9}}}, "structure": {"cell": {"a": 8.94, "b": 12.547, "c": 6.49, "beta": 98.47}, "sites": [["C", "4e", 0.0117, 0.1616, 0.4806], ["C", "4e", 0.0329, 0.1086, 0.6744], ["C", "4e", 0.0731, 0.5035, 0.5576], ["C", "4e", 0.094, 0.5612, 0.7519], ["C", "4e", 0.1282, 0.6686, 0.1391], ["C", "4e", 0.1793, 0.1019, 0.7968], ["C", "4e", 0.1955, 0.0475, 0.981], ["C", "4e", 0.2374, 0.5712, 0.8743], ["C", "4e", 0.2516, 0.623, 0.0628], ["C", "4e", 0.3126, 0.1542, 0.724], ["H", "4e", 0.1078, 0.197, 0.4228], ["H", "4e", 0.1432, 0.7074, 0.2896], ["H", "4e", 0.293, 0.2395, 0.6954], ["H", "4e", 0.3079, 0.0424, 0.0694], ["H", "4e", 0.3377, 0.5381, 0.8239], ["H", "4e", 0.3365, 0.1199, 0.5772], ["H", "4e", 0.4138, 0.1457, 0.839], ["Cl", "4e", 0.4284, 0.632, 0.2153]], "relaxed_in": "r²SCAN+rVV10", "starting_structure": "a measured one from the Crystallography Open Database"}, "ground_state": {"method": "r²SCAN+rVV10", "program": "dft", "energy_above_hull_meV_per_atom": 128, "magnetic_order": "none"}, "notes_on_the_results": {"notes": ["Among the atoms of Cl, Vzz lies along 2 different directions.", "By Löwdin's projections, Cl's p orbital along the axis of Vzz holds 1.29 electrons, and the two across it 1.94 each on average. These counts move charge from anions to cations, so they compare only between sites with like neighbours, and to about 0.03 electron. In our tests such counts followed large changes of a gradient, but not always those of about 10%."]}, "run_times": {"this_property": ["r²SCAN+rVV10 single point with electric field gradients (72 atoms, 60 k-points): 46 s on 16 vCPUs (Intel Xeon).", "r²SCAN+rVV10 single point (72 atoms, 60 k-points): 25 s on 16 vCPUs (AMD EPYC).", "Together these used 19 vCPU-minutes."]}}